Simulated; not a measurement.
{"property": "hyperfine couplings of a paramagnetic defect, as ESR and ENDOR would see them", "host": "α-Al₂O₃", "formula": "Al2O3", "defect": "Re on a site of Al", "symbol": "Re_Al", "charge": 0, "spin_S": "1", "method": "Every coupling is calculated by DFT, and not measured, in the plane-wave PAW program VASP 6.6.1 (a patched build), with the tensors as in Szász, Hornos, Marsman and Gali (Phys. Rev. B 88, 075202). Each is under its method's name: the screened hybrid HSE06; DD-PBE0, an unscreened hybrid with a share of 1/ε∞ = 0.322 of exact exchange (with ε∞ from r²SCAN in our DFT code); the meta-GGA r²SCAN; or the GGA PBEsol. With less exact exchange a trapped carrier tends to spread further. The cell has 190 sites, on r²SCAN's lattice from our DFT code, with the Γ point alone, a cutoff of 400 eV and the PAW files Al_GW, O and Re_pv. The starting structure and the spin came from an earlier search over sites, shapes and spins, in r²SCAN and HSE06 in our DFT code. HSE06 relaxed it at that spin, aiming at forces under 0.05 eV/Å. Each method was then made self-consistent at that one structure and spin, from HSE06's orbitals. The contact term includes VASP's perturbative term for the core's polarisation at O and Re, which VASP finds with a GGA's potential in every method. It leaves out the frozen core's polarisation at Al. No quadrupole coupling is given for Re, as the field gradient there depends too much on the PAW file or on spin–orbit coupling. No zero-field splitting is given, since this method can't give one for spins on heavier atoms or on separate anions. The calculation is scalar-relativistic, with no spin–orbit coupling, and so has no g shift and no orbital term. It has no vibrations either. Nuclear spins, moments and abundances are from EasySpin's table, after Stone (IAEA INDC(NDS)-0658 and 0650).", "lab_check": "For transition-metal guests' own nuclei, the method missed its check against 28 measured couplings: HSE06's median error in a coupling's size was 39%, with 8 within 30%. DD-PBE0's was 39%, r²SCAN's 51% and PBEsol's 48%. Even the 16 d³ and d⁵ ions of V to Fe, which have little orbital moment, were all too small in size in HSE06, by 30 to 57%. The 5 d⁷ and d⁸ ions of Co, Ni and Cu, whose orbital term is left out, were all too large, by 15 to 216%. For nuclei other than transition-metal guests' own, the method passed its check against 73 measured couplings of 45 centres: HSE06's median error in a coupling's size was 7%, with 65 within 30%. DD-PBE0's was 7%, r²SCAN's 10% and PBEsol's 19%. HSE06's median error in 16 measured quadrupole couplings' sizes was 8%, and 58 of 71 centres had the point group of their source's model. Signs weren't checked, and many of the measured values were read from abstracts or from others' tables. Another 8 measured centres have no finished calculation.", "known_error": "In tests in HSE06 on a few centres, the largest coupling of the atom with the most spin changed by up to 7% in a cell twice as large (5 centres, in SiC, AlN, Si₃N₄ and HfO₂), by up to 3% with a higher cutoff and finer grids (9 centres), and by under 1% when relaxed further (10). In the first two of those tests, weaker couplings changed by up to 11% and 6%. All of those were at the Γ point. For five more centres in smaller cells of InGaZnO₄, In₂O₃ and ZnO, three of them at a mean-value point, the higher cutoff and finer grids changed none by over 4%. In narrower gaps the spin reaches further, and the errors are larger: for Se⁺ in Si, in PBEsol, 512 sites on a mesh changed the nearest Si's coupling by about 20%, and a weaker one by over a factor of two. Each PAW file was tested on a few small radicals or free ions, against all-electron X2C in PySCF in the same functional, with the coupling's operator by our own code. Each isotope below has VASP's error in a for the worst test with s-like spin, and for the worst with pure p or d spin, whose a comes from polarisation alone, where there was such a test. Those errors are percentages of the all-electron HSE06 value, and a positive one lies on the side away from zero. With p or d spin, much of r²SCAN's and PBEsol's difference from HSE06 in a is this error in the core's treatment, so b and the atoms' spins compare the functionals more fairly. The field gradients weren't tested in that way. Quadrupole couplings of B, Zn, Ga, Ge and In may be somewhat off. Searching 47 defects again, with three times the random moves, found a state that was over 0.1 eV lower at 5 of their 154 stable charges (3%), all in oxides.", "definitions": "Couplings are for H = S·A·I, with the state's whole spin S, and include the sign of the isotope's magnetic moment. The isotropic part a is the contact term. The axial part b is half of the dipolar principal value of largest size, so an axial tensor has a + 2b along its axis and a − b across it. At g = 2, 28.0 MHz splits a line by 1 mT. Vzz is the electric field gradient's principal value of largest size, and η is |Vxx − Vyy|/|Vzz|. In the methods other than HSE06, b and Vzz are from the principal values whose axes lie nearest to HSE06's. An atom's spin is the net spin, in electrons, of all the space that is nearer to it than to any other atom, so a vacancy's is shared among its neighbours. The parts by angular momentum are those within its PAW sphere, which misses much of a diffuse orbital and can take in some of a neighbour's. Places are in Å from the defect's middle. They and the axes are in the Cartesian frame of the primitive cell below. A small v is a vacancy.", "notes": ["Spin lies in the d shell of Re. Except in high-spin d⁵ and octahedral d³, the missing orbital term can change its couplings by up to a factor of three, or even their sign.", "No a is given for Re. ", "Re's b may be too large, through its PAW file.", "The quadrupole coupling of Al may be somewhat too small, through its PAW file."], "structure_in_HSE06": {"in_words": "One Re lies on a 6-fold site of Al, with 6 O at 2.00 to 2.08 Å.", "atoms_as_element_x_y_z_spin": ["Re 0.00 0.00 0.00 1.55", "O 1.77 -0.13 0.93 0.11", "O -1.53 -0.04 -1.35 0.08", "O -0.83 1.62 0.94 0.06", "O -1.03 -1.52 0.93 0.05", "O 0.73 1.34 -1.39 0.04", "O 0.78 -1.34 -1.39 0.04"]}, "spin_on_all_atoms_by_element": {"HSE06": {"Al": 0.04, "O": 0.42, "Re": 1.54}, "DD-PBE0": {"Al": 0.04, "O": 0.4, "Re": 1.56}, "r²SCAN": {"Al": 0.04, "O": 0.44, "Re": 1.52}, "PBEsol": {"Al": 0.05, "O": 0.48, "Re": 1.46}}, "isotopes": {"¹⁸⁷Re": {"I": "5/2", "γ/2π_MHz/T": 9.817, "Q_barn": 2.07, "natural_abundance_percent": 62.6, "tests_on_radicals": {"with pure d spin": {"all_electron_a_in_HSE06_MHz": -1908, "VASP's_error_percent": {"HSE06": -3, "r²SCAN": 2, "PBEsol": 18}}}}, "²⁷Al": {"I": "5/2", "γ/2π_MHz/T": 11.103, "Q_barn": 0.1466, "natural_abundance_percent": 100.0, "tests_on_radicals": {"with s-like spin": {"all_electron_a_in_HSE06_MHz": 640, "VASP's_error_percent": {"HSE06": -1, "r²SCAN": -5, "PBEsol": 0}}, "with pure p spin": {"all_electron_a_in_HSE06_MHz": -118, "VASP's_error_percent": {"HSE06": 4, "r²SCAN": 11, "PBEsol": -4}}, "VASP's_error_in_b_in_HSE06_percent": 0}}, "¹⁷O": {"I": "5/2", "γ/2π_MHz/T": -5.774, "Q_barn": -0.0256, "natural_abundance_percent": 0.038, "tests_on_radicals": {"with s-like spin": {"all_electron_a_in_HSE06_MHz": -275, "VASP's_error_percent": {"HSE06": 3, "r²SCAN": 15, "PBEsol": 6}}, "with pure p spin": {"all_electron_a_in_HSE06_MHz": -58.8, "VASP's_error_percent": {"HSE06": 5, "r²SCAN": 69, "PBEsol": 19}}, "VASP's_error_in_b_in_HSE06_percent": 2}}}, "about_the_shells": "No symmetry was imposed on the runs. The approximate point group has those of the crystal's operations that keep the nearby atoms within 0.07 Å (0.2 Å in a flexible network, if its bonds match), and the main spins and their couplings within 15%, in HSE06 or on a mesh if one was run. Spins and tensors are averaged over it, since the supercell and its k-point often have less symmetry than the defect. Where they split like nuclei by more than that, the group found is too low. A shell is the nuclei of one element that lie about as far from the defect's middle and whose principal values match within about 5% of the largest, by symmetry or by chance. Its values are their mean, and its place, neighbours and axis are those of one of them. Only the defect's own atoms, those with the most spin and the most strongly coupled are given, and none that lies nearly as close to the defect's image in the next cell. The values are for one frozen structure, whose spin can be gathered on fewer atoms than ESR finds. A real centre that hops or tunnels between like distortions shows their average, and one on another of the host's sites may differ.", "approximate_point_group": "C1", "shells": [{"nucleus": "¹⁸⁷Re", "count": 1, "role": "the defect's own and the one with the most spin in HSE06", "place_Å": "0.00 0.00 0.00", "neighbours": "6 O at 2.00 to 2.08 Å", "spin_on_each_atom": {"HSE06": 1.545, "DD-PBE0": 1.559, "r²SCAN": 1.521, "PBEsol": 1.462}, "spin_in_its_sphere_in_HSE06": {"s": 0.016, "p": 0.018, "d": 1.576}, "axial_b_MHz": {"HSE06": 126, "DD-PBE0": 127, "r²SCAN": 113, "PBEsol": 124}, "axis_of_b_in_HSE06": "0.62 0.08 0.78"}, {"nucleus": "²⁷Al", "count": 1, "place_Å": "2.39 1.39 1.74", "from_the_nearest_atom_with_the_most_spin_Å": 3.27, "neighbours": "6 O at 1.83 to 1.98 Å", "spin_on_each_atom": {"HSE06": 0.005, "DD-PBE0": 0.005, "r²SCAN": 0.005, "PBEsol": 0.006}, "spin_in_its_sphere_in_HSE06": {"s": 0.002, "p": 0.002, "d": 0.001}, "isotropic_a_MHz": {"HSE06": 9.56, "DD-PBE0": 9.08, "r²SCAN": 10.1, "PBEsol": 11.9}, "axial_b_MHz": {"HSE06": 0.91, "DD-PBE0": 0.9, "r²SCAN": 0.92, "PBEsol": 0.97}, "principal_values_in_HSE06_MHz": [11.4, 8.76, 8.53], "axis_of_b_in_HSE06": "0.52 0.69 0.49", "quadrupole_coupling_eQVzz/h_MHz": {"HSE06": 2.36, "DD-PBE0": 2.4, "r²SCAN": 2.25, "PBEsol": 2.23}, "η_in_HSE06": 0.82}, {"nucleus": "²⁷Al", "count": 1, "place_Å": "-0.04 2.75 2.22", "from_the_nearest_atom_with_the_most_spin_Å": 3.54, "neighbours": "6 O at 1.85 to 2.00 Å", "spin_on_each_atom": {"HSE06": 0.004, "DD-PBE0": 0.004, "r²SCAN": 0.004, "PBEsol": 0.005}, "spin_in_its_sphere_in_HSE06": {"s": 0.002, "p": 0.002, "d": 0.001}, "isotropic_a_MHz": {"HSE06": 7.96, "DD-PBE0": 7.52, "r²SCAN": 8.53, "PBEsol": 10.2}, "axial_b_MHz": {"HSE06": 0.85, "DD-PBE0": 0.84, "r²SCAN": 0.87, "PBEsol": 0.93}, "principal_values_in_HSE06_MHz": [9.66, 7.18, 7.04], "axis_of_b_in_HSE06": "0.19 0.76 0.62", "quadrupole_coupling_eQVzz/h_MHz": {"HSE06": -4.27, "DD-PBE0": -4.31, "r²SCAN": -4.09, "PBEsol": -4.07}, "η_in_HSE06": 0.5}, {"nucleus": "²⁷Al", "count": 1, "place_Å": "-2.41 1.37 -2.16", "from_the_nearest_atom_with_the_most_spin_Å": 3.51, "neighbours": "6 O at 1.85 to 1.98 Å", "spin_on_each_atom": {"HSE06": 0.004, "DD-PBE0": 0.004, "r²SCAN": 0.005, "PBEsol": 0.006}, "spin_in_its_sphere_in_HSE06": {"s": 0.002, "p": 0.002, "d": 0.001}, "isotropic_a_MHz": {"HSE06": 7.46, "DD-PBE0": 7.03, "r²SCAN": 8.17, "PBEsol": 9.84}, "axial_b_MHz": {"HSE06": 0.81, "DD-PBE0": 0.8, "r²SCAN": 0.83, "PBEsol": 0.87}, "principal_values_in_HSE06_MHz": [9.08, 6.71, 6.59], "axis_of_b_in_HSE06": "0.58 -0.57 0.58", "quadrupole_coupling_eQVzz/h_MHz": {"HSE06": 1.83, "DD-PBE0": 1.87, "r²SCAN": 1.73, "PBEsol": 1.72}, "η_in_HSE06": 0.45}, {"nucleus": "²⁷Al", "count": 1, "place_Å": "2.39 -1.39 2.22", "from_the_nearest_atom_with_the_most_spin_Å": 3.54, "neighbours": "6 O at 1.84 to 1.99 Å", "spin_on_each_atom": {"HSE06": 0.005, "DD-PBE0": 0.004, "r²SCAN": 0.005, "PBEsol": 0.005}, "spin_in_its_sphere_in_HSE06": {"s": 0.002, "p": 0.002, "d": 0.001}, "isotropic_a_MHz": {"HSE06": 7.29, "DD-PBE0": 6.84, "r²SCAN": 7.67, "PBEsol": 9.04}, "axial_b_MHz": {"HSE06": 0.89, "DD-PBE0": 0.87, "r²SCAN": 0.9, "PBEsol": 0.94}, "principal_values_in_HSE06_MHz": [9.07, 6.43, 6.38], "axis_of_b_in_HSE06": "0.55 -0.55 0.63", "quadrupole_coupling_eQVzz/h_MHz": {"HSE06": -3.33, "DD-PBE0": -3.37, "r²SCAN": -3.2, "PBEsol": -3.22}, "η_in_HSE06": 0.72}, {"nucleus": "¹⁷O", "count": 1, "place_Å": "0.73 1.34 -1.39", "from_the_nearest_atom_with_the_most_spin_Å": 2.07, "neighbours": "3 Al at 1.83 to 2.02 Å and 1 Re at 2.07 Å", "spin_on_each_atom": {"HSE06": 0.044, "DD-PBE0": 0.043, "r²SCAN": 0.046, "PBEsol": 0.051}, "spin_in_its_sphere_in_HSE06": {"s": 0.001, "p": 0.015}, "isotropic_a_MHz": {"HSE06": -2.64, "DD-PBE0": -2.63, "r²SCAN": -5.17, "PBEsol": -2.32}, "core's_part_of_a_in_HSE06_MHz": 1.44, "axial_b_MHz": {"HSE06": -3.08, "DD-PBE0": -3.03, "r²SCAN": -3.1, "PBEsol": -3.27}, "principal_values_in_HSE06_MHz": [-8.8, 0.94, -0.04], "axis_of_b_in_HSE06": "0.80 0.48 0.36", "quadrupole_coupling_eQVzz/h_MHz": {"HSE06": 2.48, "DD-PBE0": 2.48, "r²SCAN": 2.37, "PBEsol": 2.37}, "η_in_HSE06": 0.7}, {"nucleus": "¹⁷O", "count": 1, "place_Å": "1.77 -0.13 0.93", "from_the_nearest_atom_with_the_most_spin_Å": 2.0, "neighbours": "3 Al at 1.83 to 1.99 Å and 1 Re at 2.00 Å", "spin_on_each_atom": {"HSE06": 0.114, "DD-PBE0": 0.112, "r²SCAN": 0.12, "PBEsol": 0.126}, "spin_in_its_sphere_in_HSE06": {"p": 0.043}, "isotropic_a_MHz": {"HSE06": -0.72, "DD-PBE0": -0.98, "r²SCAN": -6.72, "PBEsol": 0.61}, "core's_part_of_a_in_HSE06_MHz": 4.13, "axial_b_MHz": {"HSE06": 3.99, "DD-PBE0": 3.92, "r²SCAN": 3.71, "PBEsol": 3.98}, "principal_values_in_HSE06_MHz": [7.25, -5.55, -3.87], "axis_of_b_in_HSE06": "0.95 -0.16 0.27", "quadrupole_coupling_eQVzz/h_MHz": {"HSE06": 2.73, "DD-PBE0": 2.74, "r²SCAN": 2.64, "PBEsol": 2.61}, "η_in_HSE06": 0.63}, {"nucleus": "¹⁷O", "count": 1, "place_Å": "-1.53 -0.04 -1.35", "from_the_nearest_atom_with_the_most_spin_Å": 2.04, "neighbours": "3 Al at 1.85 to 2.04 Å and 1 Re at 2.04 Å", "spin_on_each_atom": {"HSE06": 0.082, "DD-PBE0": 0.081, "r²SCAN": 0.087, "PBEsol": 0.091}, "spin_in_its_sphere_in_HSE06": {"s": 0.001, "p": 0.03}, "isotropic_a_MHz": {"HSE06": -2.42, "DD-PBE0": -2.53, "r²SCAN": -7.33, "PBEsol": -1.97}, "core's_part_of_a_in_HSE06_MHz": 2.86, "axial_b_MHz": {"HSE06": 3.03, "DD-PBE0": 2.99, "r²SCAN": 2.77, "PBEsol": 2.98}, "principal_values_in_HSE06_MHz": [-7.0, -3.91, 3.64], "axis_of_b_in_HSE06": "0.49 0.15 0.86", "quadrupole_coupling_eQVzz/h_MHz": {"HSE06": 2.61, "DD-PBE0": 2.61, "r²SCAN": 2.49, "PBEsol": 2.43}, "η_in_HSE06": 0.46}], "agreement_between_methods": {"about": "Each is against HSE06. The overlap is 1 − Σ|s − s′|/Σ(|s| + |s′|) over all atoms, and is 1 where their spins are the same. The counts and the mean are over the shells above that have a principal value of 5 MHz or more in HSE06, and the mean is of the changes' sizes, in the principal value whose axis lies nearest to that of HSE06's largest.", "DD-PBE0": {"overlap_of_the_atoms'_spins": 0.99, "shells_with_the_same_sign_of_a": "7 of 7", "same_strongest_shell": true, "mean_change_in_the_largest_principal_value_percent": 4}, "r²SCAN": {"overlap_of_the_atoms'_spins": 0.99, "shells_with_the_same_sign_of_a": "7 of 7", "same_strongest_shell": true, "mean_change_in_the_largest_principal_value_percent": 30}, "PBEsol": {"overlap_of_the_atoms'_spins": 0.96, "shells_with_the_same_sign_of_a": "6 of 7", "same_strongest_shell": true, "mean_change_in_the_largest_principal_value_percent": 17}}, "host_crystal": {"space_group": "R-3c", "primitive_cell_Å": ["-4.7596 0.0000 0.0000", "2.3798 -4.1219 0.0000", "-2.3798 1.3740 4.3321"], "supercell_matrix": [[-2, -3, -1], [0, 2, -1], [3, 0, -1]], "nearest_image_Å": 12.7}, "run_times": ["a rough start in PBEsol or PBEsol+U, an HSE06 relaxation, and the couplings in HSE06 and then in the three other methods, in VASP (190 atoms): 21,112 s on 16 vCPUs (Intel Xeon)."]}